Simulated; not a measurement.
{"property": "formation energy and charge levels of a defect in a 2D semiconductor or insulator", "host": "monolayer MoS₂ (2H) under 2% biaxial compression", "formula": "MoS2", "defect": "an adatom of O", "symbol": "O_ad", "series": ["Adatoms on monolayer MoS₂ under 2% biaxial compression, with what is put in changing", "O_ad in monolayer MoS₂, with the biaxial strain changing"], "method": "Plane-wave PAW DFT in our DFT code, on a free-standing monolayer that repeats only in its plane, with no symmetry and no vibrations. r²SCAN+rVV10 made 79 rough relaxations in a cell of 48 sites at one k-point, from different sites, remade bonds, random moves and net spins, and from the lowest neutral shapes among 120 relaxations in the learned potential PET-MAD and in another. r²SCAN+rVV10 relaxed the lowest few at each charge in the main cell of 108 sites at Γ, and HSE06, which has no dispersion here, relaxed the lowest few of those, and each charge's shape at the next. r²SCAN+rVV10 also tried HSE06's lowest. rev-vdW-DF2 relaxed only r²SCAN+rVV10's lowest, or failing that HSE06's. Each of these three functionals has its own lattice, which is strained and held. Forces were brought under 0.025 eV/Å. The charges from −2 to +2 were tried. The screened hybrid is a single point on HSE06's structure. It is r²SCAN with a share of exact exchange that follows the sheet's calculated screening, from 6% at short range to 100% at long range. Spin–orbit coupling is only in the values that name it, which are single points with any moment along the normal. Each listed charge's lowest state in the main cell was tested by our DFT code's search for lower electronic states. A charged cell is corrected to a lone defect by our own form of the dielectric-slab correction (after Komsa and others, Phys. Rev. X 4, 031044), with r²SCAN+rVV10's static polarisabilities and the far atoms' potentials.", "lab_check_and_known_error": "This kind missed its lab check for levels, sites and ionisation energies, and passed it for the type of doping. The levels were measured by tunnelling in Mo and W dichalcogenides on substrates, while these sheets are free, and are themselves uncertain by 0.1 to 0.35 eV. With spin–orbit shifts added, HSE06's one-electron levels missed 21 measured depths by 0.30 eV on average (14% of the gap, against a mark of 10%), mostly by being shallower, and ordered 87% of clearly different pairs rightly. Its charge transition levels missed 12 by 0.29 eV (15%), the screened hybrid's by 0.27 (14%), and both ordered only 55% rightly. HSE06 had the measured type of doping in 24 of 26 cases, and the site, shape or spin in 10 of 14, some of them measured on thicker crystals, and two hosts' ionisation energies missed by 3% on average. Before doubtful measurements were set aside those were 25 of 29, 10 of 15 and, for three hosts, 6%. No formation energy was checked against a measurement. In r²SCAN+rVV10, and mostly in Mo and W dichalcogenides, a cell about twice as large moved formation energies and levels by 0.02 eV on average (under 1% of the mean energy or gap), though a shallow carrier's can move by 0.2. In that functional VASP repeated 49 formation energies to 0.02 eV on average (0.7% of their mean size), and 99 levels to under 0.01 eV (0.3% of the gap). In 59 cases from across this kind, a search with three times the starts found an HSE06 state that was over 0.1 eV lower (4% of a typical gap) at 10 of 195 charges, by up to 0.85 eV, though at none in a Mo or W dichalcogenide.", "definitions": "A defect counts as named while its guests stay near their sites and no other atom leaves its own by most of a bond. Other defects of the same atoms, such as swaps, weren't searched in full. Charge transition levels are thermodynamic, between the lowest shapes and spins found at each charge, and include the weakly screened energy of charging a sheet in vacuum. Of the band gaps, only the screened hybrid's and G₀W₀'s have that energy too, so a level just beyond another method's edge (a negative depth) can be inside a free sheet's gap. The screened hybrid's depths can be a few tenths of an eV too large, as its gap is mostly wider than G₀W₀'s and lacks spin–orbit coupling. A substrate or a dielectric would narrow the gap, and make donors and acceptors shallower. A carrier spreads over the cell if its mean weight on the outer half of the atoms is over 60% of that on all. A charge that is only such a carrier isn't counted, and a method that doesn't hold a charge has no value for its levels. A defect that is positive at mid-gap acts as a donor, and one that is negative as an acceptor, while a neutral one may still be a deep trap. There two charges are given where a level lies within 0.1 eV, and a neutral defect's spread carrier counts as given up. The screening length is 2π times the in-plane polarisability. One-electron levels are Kohn–Sham eigenvalues above that method's valence band, aligned by the far atoms with no charge correction. They're among the ten bands on either side of the last filled one, less those that spread over the cell. Without spin or spin–orbit coupling each holds two electrons. HSE06's solid reservoirs have r²SCAN+rVV10's cells, which are scaled to its own minimum unless they hold layers, chains or molecules. In a limit that is rich in one of the host's elements, the monolayer sets the other's, and no further compound is considered. A method in which the monolayer is unstable against its elements has no such limits. Heights count from the bent sheet, and nearest atoms are in Å from the defect's middle, with z along the normal. Moments are Hirshfeld's. A small v is a vacancy.", "notes": ["At the charge +2, r²SCAN+rVV10 didn't hold a further hole at the defect.", "At the charge +1, HSE06 didn't hold a further hole at the defect.", "In r²SCAN+rVV10 the level to the charge -2 lies well inside the conduction band, and isn't listed."], "host_values": {"lattice_constants_Å": {"HSE06": [3.087], "r²SCAN+rVV10": [3.109], "rev-vdW-DF2": [3.107]}, "bonds_in_HSE06_Å": {"Mo–S": [2.37]}, "band_gap_eV": {"HSE06": 2.5, "screened hybrid": 3.01, "r²SCAN+rVV10": 2.03, "rev-vdW-DF2": 1.81, "r²SCAN+rVV10 with spin–orbit coupling": 1.92}, "valence_band_from_the_vacuum_eV": {"HSE06": -6.28, "screened hybrid": -6.58, "r²SCAN+rVV10": -6.1, "rev-vdW-DF2": -6.07, "r²SCAN+rVV10 with spin–orbit coupling": -6.03}, "static_screening_length_in_r²SCAN+rVV10_Å": 41.1, "formation_energy_eV_per_formula_unit": {"HSE06": -2.88, "r²SCAN+rVV10": -2.73, "rev-vdW-DF2": -2.64}}, "formation_energy_when_neutral_eV": {"from O₂ gas": {"HSE06": -0.3, "r²SCAN+rVV10": -0.54, "rev-vdW-DF2": -0.54}}, "energy_released_as_the_free_neutral_atom_joins_the_sheet_eV": {"HSE06": 3.02, "r²SCAN+rVV10": 3.37, "rev-vdW-DF2": 3.62}, "charge_with_the_Fermi_level_at_mid_gap": {"HSE06": "0", "screened hybrid": "0", "r²SCAN+rVV10": "0", "rev-vdW-DF2": "0"}, "charges_stable_within_the_gap": {"HSE06": [0], "screened hybrid": [0, -1]}, "charge_transition_levels": [{"transition": "(0/-1)", "from_the_vacuum_eV": {"HSE06": -3.63, "screened hybrid": -3.73, "r²SCAN+rVV10": -3.82, "rev-vdW-DF2": -3.98, "r²SCAN+rVV10 with spin–orbit coupling": -3.83}, "above_the_valence_band_eV": {"HSE06": 2.66, "screened hybrid": 2.85, "r²SCAN+rVV10": 2.28, "rev-vdW-DF2": 2.08, "r²SCAN+rVV10 with spin–orbit coupling": 2.2}, "below_the_conduction_band_eV": {"HSE06": -0.16, "screened hybrid": 0.17, "r²SCAN+rVV10": -0.25, "rev-vdW-DF2": -0.27, "r²SCAN+rVV10 with spin–orbit coupling": -0.28}}], "agreement_of_the_methods": "HSE06, r²SCAN+rVV10 and rev-vdW-DF2 agree on the sign of the formation energy from the elements, and span 0.24 eV, or 44% of the largest. HSE06, screened hybrid, r²SCAN+rVV10 and rev-vdW-DF2 agree on its charge at mid-gap. From the vacuum, the 4 functionals' (0/-1) levels span 0.35 eV, or 14% of HSE06's gap.", "states": [{"charge": 0, "method": "HSE06", "net_spin_μB": 0, "structure": "One O lies 1.37 Å beyond the sheet's outer plane of atoms, in line with a site of S along the normal, with 1 S at 1.46 Å.", "Bader_charges_e": ["O -1.25"], "one_electron_levels_in_the_gap_eV": {"HSE06": [], "r²SCAN+rVV10 with spin–orbit coupling": []}, "nearest_atoms": ["O 0.00 0.00 2.92", "S 0.00 0.00 1.45", "S 1.54 2.67 1.56", "S 3.08 0.00 1.56", "S -1.54 2.67 1.56", "S 1.54 -2.67 1.56", "S -1.54 -2.67 1.56", "S -3.08 0.00 1.56", "Mo 1.57 0.90 -0.03", "Mo -1.57 0.90 -0.03", "Mo 0.00 -1.81 -0.03"]}, {"charge": -1, "method": "HSE06", "net_spin_μB": 1, "structure": "One O lies 1.46 Å beyond the sheet's outer plane of atoms, in line with a site of S along the normal, with 1 S at 1.47 Å.", "largest_moments_μB": ["Mo 0.09", "Mo 0.09", "Mo 0.09", "S 0.06", "S 0.06"], "Bader_charges_e": ["O -1.27"], "one_electron_levels_in_the_gap_eV": {"HSE06": ["2.05: up, filled, 51% on Mo, 46% on S"], "r²SCAN+rVV10 with spin–orbit coupling": ["1.76: filled"]}, "charge_correction_eV": 0.86, "nearest_atoms": ["O 0.00 0.00 3.03", "S 0.00 0.00 1.55", "S 1.54 -2.67 1.57", "S 3.08 0.00 1.57", "S 1.54 2.67 1.57", "S -1.54 -2.67 1.57", "S -3.08 0.00 1.57", "S -1.54 2.67 1.57", "Mo 0.00 -1.74 -0.01", "Mo 1.51 0.87 -0.01", "Mo -1.51 0.87 -0.01"]}], "lowest_neutral_shapes_of_the_search": [{"method": "r²SCAN+rVV10, roughly, in the small cell", "above_the_lowest_eV": 0.0, "net_spin_μB": 0, "structure": "One O lies 1.39 Å beyond the sheet's outer plane of atoms, in line with a site of S along the normal, with 1 S at 1.47 Å."}, {"method": "r²SCAN+rVV10, roughly, in the small cell", "above_the_lowest_eV": 1.66, "net_spin_μB": 0, "structure": "One O lies 0.49 Å beyond the sheet's outer plane of atoms, with 1 S at 1.55 Å and 1 Mo at 2.16 Å. Of the host's atoms, these have drawn apart: Mo–S from 2.39 to 3.00 Å."}, {"method": "r²SCAN+rVV10, roughly, in the small cell", "above_the_lowest_eV": 2.14, "net_spin_μB": 0, "structure": "One S lies 0.63 Å outwards and 0.72 Å sideways from a site of S, with 1 O at 1.65 Å and 1 Mo at 2.45 Å. From it, that site's other neighbours are 2 Mo at 3.16 Å. One O lies 0.10 Å inwards and 0.75 Å sideways from a site of S, with 1 S at 1.65 Å and 2 Mo at 2.12 Å."}], "run_times": ["r²SCAN+rVV10 single point in our DFT code (48 atoms): 12 s on 4 vCPUs (AMD EPYC).", "r²SCAN+rVV10 rough relaxations of the search, up to eight in turn, in our DFT code, 13 runs (49 atoms): 38 to 1,636 s each on 4 vCPUs (AMD EPYC, Intel Xeon).", "relaxations with a learned potential, and not DFT (49 atoms): 11 s on one shared H100.", "relaxations with the learned potential PET-MAD, and not DFT (49 atoms): 88 s on 16 vCPUs (Intel Xeon).", "r²SCAN+rVV10 single point in our DFT code, 4 runs (108 to 109 atoms): 59 to 125 s each on 16 vCPUs (AMD EPYC, Intel Xeon).", "r²SCAN+rVV10 relaxation in our DFT code, 6 runs (109 atoms): 69 to 294 s each on 16 vCPUs (AMD EPYC, Intel Xeon, Intel Xeon 6975P-C).", "HSE06 single point in our DFT code (108 atoms): 137 s on 16 vCPUs (AMD EPYC).", "HSE06 relaxation in our DFT code, 2 runs (109 atoms): 120 to 740 s each on 16 vCPUs (AMD EPYC, AMD EPYC 9755).", "HSE06 relaxation in our DFT code (109 atoms): 21 s on one H100.", "HSE06 search for a lower electronic state in our DFT code, 2 runs (109 atoms): 1,489 to 4,095 s each on 16 vCPUs (Intel Xeon).", "r²SCAN+rVV10 search for a lower electronic state in our DFT code, 2 runs (109 atoms): 242 to 267 s each on 16 vCPUs (AMD EPYC).", "screened hybrid single point in our DFT code (108 atoms): 1,983 s on 16 vCPUs (Intel Xeon).", "screened hybrid single point with a search for a lower electronic state in our DFT code (109 atoms): 35 s on one H100.", "rev-vdW-DF2 single point in our DFT code (108 atoms): 53 s on 16 vCPUs (Intel Xeon).", "rev-vdW-DF2 relaxation with a search for a lower electronic state in our DFT code, 2 runs (109 atoms): 81 to 152 s each on 16 vCPUs (AMD EPYC, Intel Xeon 6975P-C).", "r²SCAN+rVV10 spin–orbit single point in our DFT code (108 atoms): 14 s on one H100.", "r²SCAN+rVV10 spin–orbit single point with a search for a lower electronic state in our DFT code, 2 runs (109 atoms): 17 to 37 s each on one H100.", "screened hybrid single point with a search for a lower electronic state in our DFT code (109 atoms): 4,891 s on 16 vCPUs (Intel Xeon)."]}